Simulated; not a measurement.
{"formula": "Pb2Ge(SeO3)4", "space_group": "P2_1/c", "property": "relaxed structure and formation energy", "method": {"name": "r²SCAN", "program": "dft", "known_error": "On oxides and halides in our tests, it missed measured formation enthalpies by 0.07 eV per atom and volumes by 1% on average. Its competing phases and elements may have used any of our builds. Put on one zero, their energies agreed within 0.13 meV per atom in nine of ten, but about one magnetic run in fifty ended in another state."}, "notes": ["A learned potential took the relaxation's first steps, and DFT finished it. No distortion of lower symmetry was looked for, except any that an order of spins or orbitals brings, so the crystal may be unstable against one.", "The values with spin–orbit coupling rest on a further run, with no atom moved. All the others leave it out. In our tests on four compounds of Pb, formation energies lay 0.12 eV per atom below measured enthalpies on average without the coupling, and 0.03 below with it.", "The hull is built from a list of measured and predicted phases of these elements, in the same method. Most of those were relaxed by a learned potential and then loosely by DFT, which in a few left the potential's cell as it was.", "Without spin–orbit coupling, which lowers free atoms of Tl, Pb, Bi and Po, the cohesive energy is too high.", "A label such as Se1 counts that element's sites, in the structure's order.", "Our list of phases has no other structure of this formula, so none was compared.", "The gap in r²SCAN is typically 20 to 30% too narrow, by our tests.", "With spin–orbit coupling a gap in r²SCAN is usually too narrow, so it needn't be nearer the real one than the gap without."], "caution": "Some of these results are doubtful; see the notes after them.", "values": {"formation_energy_eV_per_atom": -1.126, "energy_above_hull_meV_per_atom": 0, "cohesive_energy_eV_per_atom": 3.95, "band_gap_eV": 3.84, "gap_is_direct": false, "least_direct_gap_eV": 4.03, "density_g_per_cm3": 5.92, "volume_Å3_per_atom": 14.69, "magnetic_order": "none", "formation_energy_with_spin_orbit_eV_per_atom": -1.089, "band_gap_with_spin_orbit_eV": 3.6, "least_direct_gap_with_spin_orbit_eV": 3.77, "dimensions_of_bonding": 3, "is_polar": false, "nearest_neighbours_Å": {"Se–O": 1.67, "Ge–O": 1.88, "Pb–O": 2.35}, "neighbours": {"Pb": "7 O at 2.35 to 3.04 Å [2 more O at 3.51 to 3.53 Å]", "Ge": "6 O (2 at 1.88, 2 at 1.90 and 2 at 1.92 Å) [GeO₆ octahedron]", "Se1 and Se2": "3 O at 1.67 to 1.76 Å [SeO₃ trigonal pyramid]", "O1, O2 and O3": "1 Se at 1.74 to 1.76 Å and 1 Ge at 1.88 to 1.92 Å (Se–O–Ge 119 to 128°)", "O4 and O6": "1 Se at 1.67 to 1.72 Å and 2 Pb at 2.35 to 2.81 Å", "O5": "1 Se at 1.69 Å and 2 Pb at 2.41 and 3.01 Å"}, "shortest_distances_of_other_pairs_Å": {"Pb–Pb": 3.75}, "lowest_mixture_of_other_formulas": [{"formula": "PbSeO3", "space_group": "P2_1/m", "share_of_atoms": 0.526, "formation_energy_eV_per_atom": -1.117, "structure_is_from": "the Materials Project"}, {"formula": "Ge(SeO3)2", "space_group": "P2_1/c", "share_of_atoms": 0.474, "formation_energy_eV_per_atom": -1.124, "structure_is_from": "the Materials Project"}], "energy_above_that_mixture_meV_per_atom": -6}, "measured": ["Measured on Pb2Ge(SeO3)4 (monoclinic): band gap 4.1 eV.", "Measured on Pb2Ge(SeO3)4 (monoclinic): density 6.036 g/cm³ (single crystal, calculated from X-ray cell)."], "structure": {"cell": {"a": 9.014, "b": 6.69, "c": 9.313, "beta": 96.36}, "sites": [["Pb", "4e", 0.4618, 0.2372, 0.0966], ["Ge", "2a", 0, 0, 0], ["Se", "4e", 0.1586, 0.1888, 0.2949], ["Se", "4e", 0.2389, 0.6894, 0.1317], ["O", "4e", 0.0338, 0.1176, 0.8236], ["O", "4e", 0.127, 0.1921, 0.1069], ["O", "4e", 0.1685, 0.6669, 0.4841], ["O", "4e", 0.3229, 0.1916, 0.813], ["O", "4e", 0.3475, 0.6373, 0.7246], ["O", "4e", 0.3711, 0.5624, 0.0487]], "relaxed_in": "r²SCAN", "before_relaxation": {"source": "a calculated one from the Materials Project", "space_group": "P2_1/c", "cell": {"a": 9.15, "b": 6.768, "c": 9.477, "beta": 96.47}, "sites": [["Pb", "4e", 0.4626, 0.2367, 0.0963], ["Ge", "2a", 0, 0, 0], ["Se", "4e", 0.1599, 0.1881, 0.2943], ["Se", "4e", 0.2384, 0.6874, 0.1312], ["O", "4e", 0.0329, 0.1186, 0.8233], ["O", "4e", 0.1288, 0.1928, 0.1067], ["O", "4e", 0.1679, 0.669, 0.4833], ["O", "4e", 0.3241, 0.1914, 0.8134], ["O", "4e", 0.3467, 0.6394, 0.7253], ["O", "4e", 0.3705, 0.5605, 0.0477]]}}, "notes_on_the_results": {"notes": ["Through its 7 O, Pb shares edges with 1 Pb and 1 Se, and corners with 4 Pb, 1 Ge and 5 Se. Through its 6 O, Ge shares corners with 2 Pb and 6 Se. Through its 3 O, Se1 shares an edge with 1 Pb, and corners with 1 Pb and 2 Ge. Through its 3 O, Se2 shares corners with 4 Pb and 1 Ge.", "The formation energy is relative to fcc Pb, diamond Ge, trigonal Se and O₂ molecules.", "The relaxed crystal is itself among the listed phases, one from the Materials Project, and the Materials Project or the COD lists a sample in its space group.", "No moments survive from a start with parallel spins.", "The band gap is indirect, from the zone-boundary point k = (0.5, 0.5, 0) to Γ. The least direct gap lies at Γ. Here k is in the reciprocal axes of the conventional cell.", "Its band edges weren't searched for again with spin–orbit coupling, so its gap with that may be too wide."]}, "run_times": {"relaxation_and_ground_state": ["The learned potential PET-MAD, first guess at the structure, which DFT may not use (38 atoms): 18 s on 4 vCPUs (AMD EPYC).", "r²SCAN single point, 2 runs (38 atoms): 16 s (16 k-points, spin-polarised) and 20 s (72 k-points) on 16 vCPUs (AMD EPYC).", "r²SCAN single point (38 atoms, 12 k-points): 21 s on 4 vCPUs (AMD EPYC).", "r²SCAN relaxation (38 atoms, 16 k-points, 5 steps): 18 s on 16 vCPUs (AMD EPYC).", "r²SCAN single point with band energies, 3 runs (38 atoms, 16 k-points): from 14 s (bands at 11 k-points) to 32 s (bands at 69 k-points) on 16 vCPUs (AMD EPYC), summing to 65 s.", "r²SCAN+SOC single point with band energies (38 atoms, 12 k-points, bands at 14 k-points): 34 s on 16 vCPUs (AMD EPYC).", "Together these used 43 vCPU-minutes."]}}